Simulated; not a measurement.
{"formula": "Ba2Au7As", "space_group": "P-4m2", "property": "Bader charges", "method": {"name": "r²SCAN, with Bader's analysis of the density", "program": "our DFT code", "known_error": "In our tests on over 100 crystals, our DFT code's and VASP's mean charges of an element differed by 0.01 e in the median, and by about 0.3 e at most, in perchlorates, where our DFT code's match a calculation with all the electrons."}, "notes": ["Sites are numbered by element in the order of the structure's list, and are given only where an element's atoms differ by 0.05 e or more.", "A Bader charge is not an oxidation state: in a salt it's usually smaller, and in an alloy it also counts how the atoms share the space.", "Our own script averages the atoms' charges, and gives any maximum of the density on a bond between two like atoms of a non-metal or metalloid to those atoms.", "Electrons between the atoms, as in an electride, count as an atom's unless the density has a maximum there.", "The values leave out spin–orbit coupling."], "values": {"mean_charges_e": {"Ba": 1.43, "Au": -0.39, "As": -0.17}, "charges_of_unlike_sites_e": {"Au1": -0.39, "Au2": -0.37, "Au3": -0.32, "Au4": -0.39, "Au5": -0.42}, "mean_basin_volumes_Å3": {"Ba": 26.3, "Au": 24.3, "As": 22.4}}, "structure": {"cell": {"a": 4.851, "c": 10.429}, "sites": [["Ba", "2g", 0, 0.5, 0.2457], ["Au", "1a", 0, 0, 0], ["Au", "1b", 0.5, 0.5, 0], ["Au", "1c", 0.5, 0.5, 0.5], ["Au", "2g", 0, 0.5, 0.6074], ["Au", "2g", 0, 0.5, 0.8674], ["As", "1d", 0, 0, 0.5]], "relaxed_in": "r²SCAN", "starting_structure": "a calculated one from the Alexandria database"}, "ground_state": {"method": "r²SCAN", "program": "our DFT code", "energy_above_hull_meV_per_atom": 107, "magnetic_order": "none"}, "run_times": {"this_property": ["Our DFT code, r²SCAN single point with Bader charges (10 atoms, 384 k-points): 28 s on 4 vCPUs (AMD EPYC)."]}}